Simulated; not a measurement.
{"formula": "Sr2ZnBiSb", "space_group": "Cmc2_1", "property": "Pockels effect", "method": {"name": "r²SCAN perturbation theory for χ⁽²⁾, the Raman tensors and the Born charges, and r²SCAN+rVV10 finite displacements for the vibrations at Γ, in a clamped cell at 0 K and at low optical frequency", "program": "The DFT code, with our own scripts for combining those by Veithen, Gonze and Ghosez's formula", "known_error": "The error of these figures isn't known, since our tests against measurement counted no such run."}, "notes": ["If spin–orbit coupling, which this response leaves out, makes the real gap narrower than r²SCAN's is without it, the electrons' response is probably larger, and if it closes or inverts the gap these values don't hold.", "The remaining notes are on the crystal's structure and ground state.", "The ground state's two gaps alone don't show whether spin–orbit coupling has inverted the bands.", "Without spin–orbit coupling, the gap in r²SCAN+rVV10 of a compound of Pb, Bi or Po can be far wider than the real one, as it is in PbTe and Bi₂Te₃.", "With spin–orbit coupling a gap in r²SCAN+rVV10 is usually too narrow, unless the bands are inverted, so it needn't be nearer the real one than the gap without."], "caution": "Some of these results are doubtful; see the notes after them.", "values": {"largest_r_pm_per_V": null, "largest_n3r_pm_per_V": null, "largest_n3r_over_the_permittivity_along_the_field_pm_per_V": null}, "structure": {"cell": {"a": 4.716, "b": 17.783, "c": 7.715}, "sites": [["Sr", "4a", 0, 0.0222, 0], ["Sr", "4a", 0, 0.2033, 0.3019], ["Zn", "4a", 0, 0.4126, 0.151], ["Bi", "4a", 0, 0.1661, 0.7372], ["Sb", "4a", 0, 0.4344, 0.7861]], "relaxed_in": "r²SCAN+rVV10", "starting_structure": "a calculated one from the Open Quantum Materials Database"}, "ground_state": {"method": "r²SCAN+rVV10", "program": "dft", "energy_above_hull_meV_per_atom": 21, "magnetic_order": "none"}, "notes_on_the_results": {"notes": ["This run failed a check, so its figures are only in these notes, as calculated, and aren't given as values. In r²SCAN+rVV10 the least direct gap is only 0.50 eV, under our limit of 0.7 eV, below which a response of third order depends strongly on the gap, and may not be converged.", "The electrons' response keeps r²SCAN's own gap, which is about 0.5 eV on its k-mesh, though a mesh can miss the band edges. The cell is clamped, as above its acoustic resonances, so the part that a piezoelectric strain adds is left out.", "r in pm/V, with its electrons' and its ions' parts in brackets, and x, y and z along a, b and c: r₃₃ = +4.61 (+6.11, −1.51), r₅₁ = +3.69 (+3.11, +0.58), r₁₃ = +3.38 (+2.91, +0.47), r₄₂ = −1.75 (−0.85, −0.90), r₂₃ = −0.44 (−0.84, +0.40), and symmetry gives the rest.", "The largest coefficient for any polarisation of the light and direction of the field is 5.48 pm/V, for light polarised at θ = 40° from z and φ = 0° from x, and a field at θ = 41° from z and φ = 0° from x. The clamped permittivity along that field is 18.2.", "Of that coefficient, taken as positive, the electrons give +5.63 pm/V and the ions −0.15. The ions' largest parts come from the vibrations at 67 cm⁻¹ (+1.20 pm/V, with its kinetic energy 80% on Sr and 15% on Bi), 139 cm⁻¹ (−0.83 pm/V, with 57% on Sr and 33% on Sb) and 111 cm⁻¹ (−0.44 pm/V, with 53% on Sr, 24% on Bi and 20% on Zn).", "The electrons' refractive index n at low frequency is 3.502 for light polarised along a, 3.406 along b and 3.390 along c. A field E changes the refractive index n by −n³rE/2.", "The product n³r reaches 222 pm/V, for about the same light and field as r.", "The ratio of n³r to the clamped permittivity along the field reaches 12.2 pm/V, for about the same light and field as r."]}, "run_times": {"this_property": ["r²SCAN DFPT Raman tensors and χ⁽²⁾ with their ground state (10 atoms, 75 k-points, 486-point k-mesh for the density and further k-points of its own for the field's response): 59 min on 16 vCPUs (Intel Xeon).", "r²SCAN+rVV10 finite-difference Γ-point phonons with their ground state (10 atoms, 144 k-points): 1.7 min on 16 vCPUs (AMD EPYC).", "r²SCAN DFPT permittivity and Born charges with their ground state (10 atoms, 144 k-points, further k-points of its own for the field's response): 1.7 min on 16 vCPUs (AMD EPYC).", "Together these used 17 vCPU-hours."]}}